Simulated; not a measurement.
{"formula": "Zr3Au4Al2", "space_group": "C2/m", "property": "magnetic moments under pressure", "method": {"name": "r²SCAN, from cells of slightly less and more volume with the shape and atoms relaxed, at 0 K", "program": "dft", "known_error": "In our tests of r²SCAN on three strongly magnetic metals, the net moment's fall with pressure was within 12% of the measured one in two of them, but three times too small in YFe₂, and in 29 crystals whose d ln m/d ln V was 1 or more, another meta-GGA found no magnetic order in half, and typically differed by a factor of two in the rest."}, "notes": ["The values leave out spin–orbit coupling."], "caution": "The crystal's structure or ground state is in some doubt; see the notes after the results.", "structure": {"cell": {"a": 10.026, "b": 4.594, "c": 8.481, "beta": 122.7}, "sites": [["Zr", "2a", 0, 0, 0], ["Zr", "4i", 0.3377, 0, 0.3272], ["Au", "4i", 0.0687, 0, 0.3936], ["Au", "4i", 0.2912, 0, 0.9443], ["Al", "4i", 0.384, 0, 0.7144]], "relaxed_in": "r²SCAN", "starting_structure": "a calculated one from the Alexandria database"}, "values": {"log_moment_slope_with_log_volume": 5.83, "hydrostatic_bulk_modulus_GPa": 130}, "ground_state": {"method": "r²SCAN", "program": "dft", "energy_above_hull_meV_per_atom": 27, "magnetic_order": "ferrimagnetic", "kind_of_order_is_decided_in_this_method": false}, "notes_on_the_results": {"notes": ["With 2% less and more volume (steps of 0.02 in ln V), and the shape and atoms relaxed, in the same magnetic order, the pressure changes by +2.73 and −2.47 GPa, which is a bulk modulus of 130 GPa. Each 1% of volume changes a by 0.38%, b by 0.17% and c by 0.25%, and the angles too.", "The integral of the spin density's size, which is 0.09 μB per atom, changes by −12.36% when squeezed and by +10.98% when stretched, so d ln m/d ln V is 5.83.", "The remaining notes are on the crystal's structure and ground state.", "The magnetic order is undecided, since the lowest states are too close to rank with confidence. DFT often gives a metal weak moments that the real one lacks, so this one's may not be real."]}, "run_times": {"this_property": ["r²SCAN relaxation in a fixed cell, 7 runs (9 atoms, 576 k-points, spin-polarised): from 46 s (3 steps) to 73 s (4 steps) on 16 vCPUs, summing to 6.6 min."]}}